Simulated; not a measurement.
{"formula": "Sc5IrZn4", "space_group": "P4/mmm", "property": "relaxed structure and formation energy", "method": {"name": "r²SCAN", "program": "dft", "known_error": "On alloys and other crystals with few anions or none in our tests, it missed measured formation enthalpies by 0.05 eV per atom and volumes by 1.5% on average. Its competing phases and elements may have used any of our builds. Put on one zero, their energies agreed within 0.13 meV per atom in nine of ten, but about one magnetic run in fifty ended in another state."}, "notes": ["A learned potential took the relaxation's first steps, and DFT finished it. No distortion of lower symmetry was looked for, except any that an order of spins or orbitals brings, so the crystal may be unstable against one.", "The values with spin–orbit coupling rest on a further run, with no atom moved. All the others leave it out.", "The hull is built from a list of measured and predicted phases of these elements, in the same method. Most of those were relaxed by a learned potential and then loosely by DFT, which in a few left the potential's cell as it was.", "In our tests the cohesive energies of 22 transition metals missed by 0.4 eV per atom on average, and a compound carries its elements' errors in proportion.", "The states at the Fermi level are averaged over about 0.1 eV.", "A label such as Sc1 counts that element's sites, in the structure's order.", "The formation energy is relative to hcp Sc (ferromagnetic in r²SCAN, unlike the real metal; the moments lower that metal by about 40 meV per Sc atom), fcc Ir and hcp Zn.", "Our list of phases has no other structure of this formula, so none was compared."], "values": {"formation_energy_eV_per_atom": -0.555, "energy_above_hull_meV_per_atom": 19, "cohesive_energy_eV_per_atom": 3.87, "band_gap_eV": 0.0, "states_at_fermi_level_per_eV_per_atom": 0.68, "unenhanced_sommerfeld_coefficient_mJ_per_K2_per_mol_of_atoms": 1.61, "density_g_per_cm3": 6.24, "volume_Å3_per_atom": 18.05, "magnetic_order": "none", "formation_energy_with_spin_orbit_eV_per_atom": -0.551, "band_gap_with_spin_orbit_eV": 0.0, "states_at_fermi_level_with_spin_orbit_per_eV_per_atom": 0.69, "dimensions_of_bonding": 3, "is_polar": false, "nearest_neighbours_Å": {"Sc–Ir": 2.8, "Sc–Zn": 2.86}, "neighbours": {"Sc1": "8 Zn at 2.87 Å and 6 Sc (4 at 3.29 and 2 at 3.38 Å)", "Sc2": "8 Zn (4 at 2.86 and 4 at 2.88 Å) and 6 Sc (4 at 3.29, 1 at 3.38 and 1 at 3.39 Å)", "Sc3": "4 Ir at 2.80 Å, 4 Zn at 2.89 Å and 6 Sc (1 at 3.13, 4 at 3.29 and 1 at 3.39 Å)", "Ir": "8 Sc at 2.80 Å, 2 Zn at 3.28 Å and 4 Ir at 3.29 Å", "Zn1": "8 Sc (4 at 2.87 and 4 at 2.88 Å) and 6 Zn (4 at 3.29, 1 at 3.36 and 1 at 3.37 Å)", "Zn2": "8 Sc (4 at 2.86 and 4 at 2.89 Å), 1 Ir at 3.28 Å and 5 Zn (4 at 3.29 and 1 at 3.36 Å)"}, "lowest_mixture_of_other_formulas": [{"formula": "Sc6IrZn5", "space_group": "Cmmm", "share_of_atoms": 0.943, "formation_energy_eV_per_atom": -0.55, "structure_is_from": "Alexandria"}, {"formula": "Sc4Ir3Zn", "space_group": "R-3m", "share_of_atoms": 0.057, "formation_energy_eV_per_atom": -0.968, "structure_is_by_analogy": true}], "energy_above_that_mixture_meV_per_atom": 19}, "structure": {"cell": {"a": 3.292, "c": 16.649}, "sites": [["Sc", "1a", 0, 0, 0], ["Sc", "2g", 0, 0, 0.2028], ["Sc", "2g", 0, 0, 0.4061], ["Ir", "1d", 0.5, 0.5, 0.5], ["Zn", "2h", 0.5, 0.5, 0.1012], ["Zn", "2h", 0.5, 0.5, 0.303]], "relaxed_in": "r²SCAN", "before_relaxation": {"source": "a calculated one from the Alexandria database", "space_group": "P4/mmm", "cell": {"a": 3.33, "c": 16.603}, "sites": [["Sc", "1a", 0, 0, 0], ["Sc", "2g", 0, 0, 0.2031], ["Sc", "2g", 0, 0, 0.4076], ["Ir", "1d", 0.5, 0.5, 0.5], ["Zn", "2h", 0.5, 0.5, 0.1012], ["Zn", "2h", 0.5, 0.5, 0.3033]]}}, "notes_on_the_results": {"notes": ["Weak moments appear on a coarse mesh of k-points, but not on the finest."]}, "run_times": {"relaxation_and_ground_state": ["The learned potential PET-MAD, first guess at the structure, which DFT may not use (10 atoms): 17 s on 4 vCPUs (AMD EPYC).", "r²SCAN single point, 7 runs (10 atoms): from 11 s (256 k-points, light settings) to 55 s (484 k-points, spin-polarised) on 4 vCPUs (AMD EPYC), summing to 3.4 min.", "r²SCAN single point, 4 runs (20 atoms, 128 k-points, spin-polarised, light settings): 9 to 26 s each on 16 vCPUs (AMD EPYC), summing to 78 s.", "r²SCAN relaxation, 2 runs (10 atoms, 256 k-points, spin-polarised, 5 steps): 15 s each on 16 vCPUs (AMD EPYC).", "r²SCAN single point with band energies (10 atoms, 288 k-points, bands at 141 k-points): 9 s on 16 vCPUs (AMD EPYC).", "r²SCAN single point with density of states (10 atoms, 98 k-points, 784-point k-mesh for the density of states): 17 s on 4 vCPUs (AMD EPYC).", "r²SCAN+SOC single point with density of states (10 atoms, 98 k-points, 784-point k-mesh for the density of states): 17 s on 16 vCPUs (AMD EPYC).", "Together these used 51 vCPU-minutes."]}}